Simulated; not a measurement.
{"fragment": "Al(N(CH3)2)2", "formula": "AlC4H12N2", "face": "Ni₂Al₃(10-11)", "about": "Part of a network of reactions for the thermal atomic layer deposition of Ni2Al3 on itself. The slab was cut from the crystal at rev-vdW-DF2's lattice (a = 4.023, c = 4.895 Å), and is 8.5 Å thick, with its lowest 56% of atoms held and Al outermost. In rev-vdW-DF2 it had the lowest surface energy of 27 endings of 9 low-index faces that aren't polar, each in its smallest cell, at chemical potentials midway between those of the film's equilibria with its two neighbouring solids. In rev-vdW-DF2's tests of this slab with Cl, CO and an adatom, a finer k-mesh than the energies' moved an energy of adsorption by up to 0.01 eV (0.9%), a wider cell (where the site was the same) by 0.01 eV (0.9%), and more held layers by 0.04 eV (2.9%), where the percentages are of those energies' mean size.", "method": "Plane-wave PAW DFT. rev-vdW-DF2 made the structures and vibrations, from starts that learned potentials proposed, and r²SCAN+rVV10, optB88-vdW and RPBE are single points on those structures. optB88-vdW is close kin to rev-vdW-DF2, so their agreement shows little, and RPBE has no dispersion, so it binds large fragments too weakly. A star marks what is adsorbed. Each fragment is alone in its cell on a clean face, where a film that grows is crowded and rough. Energies are electronic, with no zero-point energy unless they say so. The slab is Al60Ni30, with its lowest 50 atoms held, in a cell of 1.21 nm² by 27.5 Å, with a dipole correction. Its k-mesh is 2×2 shifted for structures and 3×3 for energies, which are extrapolated from a Gaussian smearing of 0.2 eV. Each energy had a search for lower electronic states. rev-vdW-DF2's also tested for a magnet, and the other methods have spin only where it found one. Free molecules and solids were relaxed in rev-vdW-DF2 too, in cells and meshes of their own, and each method has one cutoff for them and the slab. Atoms count as bonded within 1.22 times the sum of their covalent radii plus 0.1 Å, and hollows of different stacking aren't told apart. Wavenumbers are with the slab held still, so by the reduced mass the stretch of a bond to one of its atoms is too low, by up to about half where that atom is much the lighter.", "search": "The learned potential PET-MAD relaxed 112 starts, which were made by docking it at random sites. It then tried 96 changes to the lowest. Another learned potential relaxed 144 more starts. DFT relaxed 3 of the proposed structures.", "known_errors": ["Against 9 binding energies of H, O and small molecules on Ru, Rh and Ir, derived from measurements, the mean absolute error was 0.33 eV (29% of the mean size) in rev-vdW-DF2, 0.49 (43%) in r²SCAN+rVV10, 0.33 (29%) in optB88-vdW and 0.29 (25%) in RPBE. In rev-vdW-DF2, all of them were too strong. RPBE's error is mostly that of NH₃ and two alkanes, which it binds too weakly or not at all. In rev-vdW-DF2, 7 differences between them of over 0.2 eV (0.61 on average) were 25% off, and 100% had the right sign. So rev-vdW-DF2 missed our pass mark (0.2 eV and 25%, with differences under 50% off and 85% right in sign). Trends between faces are barely tested. No measured case had a halogen, a precursor or a large ligand, or was on Mo or a compound.", "In all 26 whole reactions that were checked against tabulated enthalpies (of metal halides, carbonyls and RuO₄), all four methods put the way from the gaseous precursor to the film too far uphill, by a mean 1.6 to 1.9 eV a molecule (47% to 57% of the mean size). Their spread doesn't show this error, and how it's shared among the steps is unknown.", "A random 75 early fragments were searched again, about three times as hard and from another seed. In rev-vdW-DF2 that found a state over 0.1 eV lower (3% of a mean formation energy) in 6 of them, by at most 0.8 eV. The larger ones among them had had about 50 to 65 starts on PET-MAD, where later ones have 112."], "formation_energy_eV": {"reaction": "Al(solid) + 4 CH4(g) + 2 NH3(g) → Al(N(CH3)2)2* + 5 H2(g)", "rev-vdW-DF2": 1.21, "r²SCAN+rVV10": 1.57, "optB88-vdW": 0.96, "RPBE": 3.38, "range": "2.42 eV, 136% of their mean size (0.61 eV without RPBE)", "signs": "agree"}, "in_rev-vdW-DF2": {"bonded": "Al to 3 Al and 1 Ni; N to 1 Al (×2)", "bonds_to_the_slab_Å": {"Al1–Al(s)": [2.45, 2.71, 2.71], "Al1–Ni(s)": [2.69], "N6–Al(s)": [2.09], "N15–Al(s)": [2.09]}, "own_bonds_Å": {"Al1–N6": 1.94, "C2–N6": 1.48, "N6–C7": 1.48, "Al1–N15": 1.94, "C11–N15": 1.48, "N15–C16": 1.48}, "bader_charge_e": -0.86, "bader_charges_e": {"Al1": 1.03, "C2": 0.28, "N6": -1.51, "C7": 0.3, "C11": 0.28, "N15": -1.51, "C16": 0.3}, "work_function_eV": {"clean": 3.87, "with_it": 3.07}, "d_band_centre_of_the_bonded_atoms_when_clean_eV": -2.25, "largest_move_of_a_slab_atom_Å": 0.32, "wavenumbers_cm-1": "87 103 114 138 150 158 185 190 217 244 253 254 256 269 288 345 380 412 422 507 555 892 894 1016 1017 1075 1076 1091 1094 1132 1133 1204 1204 1379 1380 1402 1406 1412 1419 1425 1433 1433 1439 1448 1451 2883 2885 2888 2892 2937 2938 2942 2944 2982 2984 2989 2995", "poses_and_their_eV_above_it_on_the_structures_mesh": [["Al to 3 Al and 1 Ni; N to 1 Al (×2)", 0.0], ["Al to 4 Al; N to 1 Al (×2)", 0.01]], "structure_Å": "Al1 0.00 0.00 1.62; C2 -2.03 1.60 2.88; H3 -1.45 2.39 2.38; H4 -3.10 1.88 2.87; H5 -1.70 1.56 3.94; N6 -1.82 0.30 2.21; C7 -2.51 -0.73 3.01; H8 -3.59 -0.51 3.10; H9 -2.41 -1.72 2.53; H10 -2.08 -0.78 4.03; C11 2.38 -1.01 2.88; H12 2.19 -0.74 3.93; H13 2.79 -0.12 2.37; H14 3.14 -1.81 2.86; N15 1.14 -1.46 2.21; C16 0.56 -2.55 3.02; H17 -0.35 -2.94 2.55; H18 1.28 -3.39 3.11; H19 0.32 -2.19 4.04; Ni(s) -0.28 -0.47 -1.02; Al(s) 1.34 -1.86 0.17; Al(s) -2.28 0.29 0.17; Al(s) 0.96 1.62 0.04"}, "run_times": ["a search for a fragment's poses with the learned potential PET-MAD (109 atoms): 897 s on 16 vCPUs (Intel Xeon).", "relaxations with a learned potential, and not DFT (109 atoms): 32 s on one shared H100.", "rev-vdW-DF2 relaxation of a slab, 4 runs (90 to 109 atoms): 31 to 465 s each on 16 vCPUs (AMD EPYC, Intel Xeon).", "rev-vdW-DF2 single point on a slab, with a search for lower electronic states, 4 runs (90 to 109 atoms): 22 to 587 s each on 16 vCPUs (AMD EPYC, Intel Xeon).", "r²SCAN+rVV10 single point on a slab, with a search for lower electronic states, 2 runs (90 to 109 atoms): 209 to 310 s each on 16 vCPUs (Intel Xeon).", "optB88-vdW single point on a slab, with a search for lower electronic states, 2 runs (90 to 109 atoms): 102 to 123 s each on 16 vCPUs (Intel Xeon).", "RPBE single point on a slab, with a search for lower electronic states, 2 runs (90 to 109 atoms): 125 to 205 s each on 16 vCPUs (Intel Xeon).", "rev-vdW-DF2 force constants of an adsorbate by finite differences in the DFT code, 4 runs (109 atoms): 691 to 1,443 s each on 16 vCPUs (Intel Xeon)."]}